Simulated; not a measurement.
{"formula": "SrLaGa2", "space_group": "P2_1/m", "property": "electric field gradients and quadrupole couplings", "method": {"name": "r²SCAN", "program": "dft", "known_error": "In our tests on 74 crystals, 83 quadrupole couplings of various elements lay typically 10% from the measured ones, and within 25% four times in five, though small ones can be far off."}, "notes": ["The gradients are for atoms at rest. Vzz is the tensor's principal value of largest size. A coupling is the size of eQVzz/h, for the isotope's tabulated quadrupole moment Q (Stone, IAEA, INDC(NDS)-0833, 2021). A site's number counts its element's sites in the structure's order."], "caution": "Some of these results are doubtful; see the notes after them.", "values": {"sites": {"Sr": {"Vzz_1e21_V_per_m2": -1.97, "asymmetry": 0.91, "isotope": "87Sr", "quadrupole_coupling_size_MHz": 14.5, "highest_NQR_line_MHz": 2.25}, "La": {"Vzz_1e21_V_per_m2": 6.58, "asymmetry": 0.01, "isotope": "139La", "quadrupole_coupling_size_MHz": 32.8, "highest_NQR_line_MHz": 7.02}, "Ga1": {"Vzz_1e21_V_per_m2": -1.72, "asymmetry": 0.67, "Vzz_axis": "at 63° to its shortest bond (to Ga)", "isotope": "69Ga", "quadrupole_coupling_size_MHz": 7.11, "highest_NQR_line_MHz": 3.81}, "Ga2": {"Vzz_1e21_V_per_m2": -2.36, "asymmetry": 0.28, "Vzz_axis": "at 61° to its shortest bond (to Ga)", "isotope": "69Ga", "quadrupole_coupling_size_MHz": 9.78, "highest_NQR_line_MHz": 4.95}}}, "structure": {"cell": {"a": 6.35, "b": 4.362, "c": 9.164, "beta": 110.93}, "sites": [["Sr", "2e", 0.2239, 0.25, 0.4323], ["La", "2e", 0.2193, 0.25, 0.9281], ["Ga", "2e", 0.6244, 0.25, 0.2614], ["Ga", "2e", 0.6334, 0.25, 0.8009]], "relaxed_in": "r²SCAN", "starting_structure": "a calculated one from the Alexandria database"}, "ground_state": {"method": "r²SCAN", "program": "dft", "energy_above_hull_meV_per_atom": 20, "magnetic_order": "none"}, "notes_on_the_results": {"notes": ["By Löwdin's projections, Ga1's p orbital along the axis of Vzz holds 0.88 electrons, and the two across it 0.76 each on average; Ga2's p orbital along the axis of Vzz holds 0.87 electrons, and the two across it 0.76 each on average. These counts move charge from anions to cations, so they compare only between sites with like neighbours, and to about 0.03 electron. In our tests an imbalance of under 0.2 electron followed the gradient poorly.", "At Sr and La, a coarser mesh of k-points may change the gradient by up to a quarter, or by 0.04 × 10²¹ V/m² where it is small.", "Where the asymmetry is near 1, Vzz's sign and axis say little."]}, "run_times": {"this_property": ["r²SCAN single point with electric field gradients, 2 runs (8 atoms): 34 s (864 k-points) and 36 s (1,694 k-points) on 16 vCPUs.", "r²SCAN single point (8 atoms, 378 k-points): 13 s on 16 vCPUs (AMD EPYC).", "Together these used 22 vCPU-minutes."]}}